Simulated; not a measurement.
{"formula": "CaPt4Au", "space_group": "F-43m", "property": "optical response and colour of a metal", "method": {"name": "r²SCAN", "program": "dft", "known_error": "In our tests on 21 metals, its reflectance near 633 nm missed the measured one by 4 percentage points in the median, but by 19 to 28 in copper, TiN and AuAl₂, and in an earlier test by 38 in VN."}, "notes": ["The spectrum is that of independent particles, without local fields or spin–orbit coupling. The free electrons' damping isn't calculated, but taken as 0.1 eV. The transitions between bands are smeared by 0.1 eV, and their lifetimes, which would smooth peaks and dips, are left out.", "A reflectance is a flat surface's at normal incidence, and the colour is that of its mirror reflection in daylight. They and ε are means over polarisations. The film is free-standing and has that mean ε, and the sunlight is AM1.5G. The sphere is far smaller than the wavelength, and a value for a range is a mean over photon energy. The dip is the lowest clear local minimum from 390 to 750 nm, and its place is only rough.", "The lowest plasmon is taken as the first energy at which ε₁ rises through zero with an ε₂ under 2, or under 5 if that zero is sharp."], "caution": "The crystal's structure or ground state is in some doubt; see the notes after the results.", "values": {"unscreened_plasma_energy_of_free_electrons_eV": 4.69, "lowest_plasmon_eV": null, "interband_onset_eV": null, "reflectance_percent": {"450 nm": 54, "550 nm": 55, "633 nm": 55, "650 nm": 58}, "permittivity_at_633_nm": {"ε1": -4.1, "ε2": 15}, "dip_in_reflectance": {"wavelength_nm": 400, "reflectance_percent": 52}, "interband_ε2": {"0.5 eV": 74, "0.75 eV": 57, "1 eV": 40, "1.25 eV": 35, "1.5 eV": 23, "2 eV": 15, "3 eV": 13, "5 eV": 6.0}, "plasmonic_quality_−ε1/ε2_at_633_nm": 0.28, "colour_CIELAB": {"L*": 79, "a*": -2, "b*": 1, "C*": 2}, "sunlight_absorbed_by_an_opaque_piece_percent": 35, "daylight_through_a_10_nm_film_percent": 25, "absorption_of_a_small_sphere_in_water_um2_per_um3": {"400 to 700 nm": 17, "700 to 1350 nm": 4.5}, "mean_interband_ε2_from_800_to_2500_nm": 42}, "structure": {"cell": {"a": 7.528}, "sites": [["Ca", "4a", 0, 0, 0], ["Pt", "16e", 0.6247, 0.6247, 0.6247], ["Au", "4c", 0.25, 0.25, 0.25]], "relaxed_in": "r²SCAN", "starting_structure": "a calculated one from the Alexandria database"}, "ground_state": {"method": "r²SCAN", "program": "dft", "energy_above_hull_meV_per_atom": 41, "magnetic_order": "none"}, "notes_on_the_results": {"notes": ["The mean ε₁ first rises through zero at 5.68 eV, but with an ε₂ of 5.3 that is too damped to count as a plasmon. The mean ε has no plasmon up to 24 eV.", "The mean ε₂ of the transitions between bands is already over 1 at 0.3 eV, the lowest energy that is looked at, so no onset is given.", "The absorption of a small sphere of it in water has no strong, clear peak between 0.5 and 5 eV, but rises to 77 μm² per μm³ by 5 eV. The sphere's plasmon needs ε₁ near −3.5 and a small ε₂.", "The remaining notes are on the crystal's structure and ground state.", "Spin–orbit coupling takes the ground state's density of states at the Fermi level from 0.94 to 0.74 per eV per atom. So large a change may come from a sharp peak, and is then unreliable."]}, "run_times": {"this_property": ["r²SCAN single point with independent-particle optics (6 atoms, 8×8×8 k-mesh, 109 bands, k·p interpolation between the k-points): 43 s on 4 vCPUs (AMD EPYC)."]}}